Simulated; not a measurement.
{"formula": "Ba3Sr4(BO3)3F5", "space_group": "P6_3mc", "property": "large polarons", "method": {"name": "r²SCAN, by Fröhlich's model and Feynman's solution of it, from the band masses, the Born charges and the vibrations at Γ", "program": "dft", "known_error": "In our tests on six simple semiconductors and halides, the electrons' coupling lay within 20% of the value that follows from measurements in five (listed by Devreese, arXiv:cond-mat/0004497) and was half of it in CuCl (whose measured phonon we took from memory), and holes, edges of d or f bands and compounds of Pb, Bi or Po weren't tested."}, "notes": ["Masses are in electron masses, at the polar phonons' energy from each band edge, and α is the Fröhlich coupling. The model leaves out short-range forces, which can trap a carrier whatever its α.", "The remaining notes are on the crystal's structure and ground state.", "The gap in r²SCAN is typically 20 to 30% too narrow, by our tests."], "caution": "Some of these results are doubtful; see the notes after them.", "structure": {"cell": {"a": 10.732, "c": 7.048}, "sites": [["Ba", "6c", 0.1409, 0.8591, 0], ["Sr", "2b", "1/3", "2/3", 0.2306], ["Sr", "6c", 0.4642, 0.5358, 0.6581], ["B", "6c", 0.1889, 0.8111, 0.4383], ["O", "6c", 0.1657, 0.8343, 0.6241], ["O", "12d", 0.0906, 0.402, 0.3444], ["F", "2a", 0, 0, 0.3993], ["F", "2b", "1/3", "2/3", 0.579], ["F", "6c", 0.4223, 0.5777, -0.0169]], "relaxed_in": "r²SCAN", "starting_structure": "a measured one from the Crystallography Open Database"}, "values": {"electron_frohlich_coupling": null, "electron_polaron_binding_meV": null, "electron_polaron_mass_m_e": null, "hole_frohlich_coupling": null, "hole_polaron_binding_meV": null, "hole_polaron_mass_m_e": null, "mean_longitudinal_polar_phonon_meV": null}, "ground_state": {"method": "r²SCAN", "program": "dft", "energy_above_hull_meV_per_atom": 0, "magnetic_order": "none"}, "notes_on_the_results": {"notes": ["A vibration at Γ is imaginary, at 93i cm⁻¹, so the crystal would distort. That vibration's kinetic energy is 73% F and 21% O.", "ε∞ is 2.85. What follows is for the undistorted crystal, and leaves out any vibration that stays imaginary with the long wave's own field. By the others, 1/ε∞ − 1/ε₀, as a mean over directions, is 0.283. The longitudinal polar modes that screen most lie between 19 and 97 meV. One mean stands for them only roughly. Of all this, only ε∞ counts as a value.", "Electrons, at Γ: the conductivity mass is 1.7, and α uses ⟨√m⟩² = 1.7. Summed over the polar modes, α is 7.02, and with a mean phonon of 41 meV the length √(ħ/2mω) is 7.3 Å. The polaron is bound by 337 meV, and its mass is 25. The polaron's binding and mass are unsure, since so strongly coupled a carrier may well trap itself and hop, which a large polaron's model doesn't describe. None of these numbers for the electrons counts as a value, since the crystal would distort.", "Holes, at M: their bands are flat in some direction, so they have no mass, and the model doesn't apply.", "The remaining notes are on the crystal's structure and ground state.", "The crystal's relaxation moved far from the starting structure."]}, "run_times": {"this_property": ["r²SCAN DFPT Γ-point phonons, permittivity and Born charges with their ground state (48 atoms, 36 k-points, further k-points of its own for the field's response): 7.5 min on 16 vCPUs (AMD EPYC).", "r²SCAN single point with band energies, 2 runs (48 atoms, 36 k-points): 71 s (bands at 42 k-points) and 80 s (bands at 49 k-points) on 16 vCPUs (AMD EPYC).", "Together these used 2.7 vCPU-hours."]}}